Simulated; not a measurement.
{"formula": "CaSb2F8", "space_group": "C2/m", "property": "electric field gradients and quadrupole couplings", "method": {"name": "r²SCAN+rVV10", "program": "dft", "known_error": "In our tests on 74 crystals, 83 quadrupole couplings of various elements lay typically 10% from the measured ones, and within 25% four times in five, though small ones can be far off."}, "notes": ["The gradients are for atoms at rest. Vzz is the tensor's principal value of largest size. A coupling is the size of eQVzz/h, for the isotope's tabulated quadrupole moment Q (Stone, IAEA, INDC(NDS)-0833, 2021). A site's number counts its element's sites in the structure's order.", "Spin–orbit coupling is left out, which can move the gradients at and beside Sb. In our tests it moved some heavy elements' by next to nothing, and Bi's in Bi₂Se₃ by over half.", "The remaining notes are on the crystal's structure and ground state.", "The gap of a halide in r²SCAN+rVV10 is typically 25 to 35% too narrow, by our tests."], "structure": {"cell": {"a": 9.615, "b": 7.192, "c": 5.158, "beta": 106.9}, "sites": [["Ca", "2a", 0, 0, 0], ["Sb", "4i", 0.3389, 0, 0.6805], ["F", "4i", 0.1377, 0, 0.7041], ["F", "4i", 0.3891, 0, 0.0806], ["F", "8j", 0.1554, 0.2121, 0.2395]], "relaxed_in": "r²SCAN+rVV10", "starting_structure": "a calculated one from the Alexandria database"}, "values": {"sites": {"Ca": {"Vzz_1e21_V_per_m2": 1.88, "asymmetry": 0.64, "isotope": "43Ca", "quadrupole_coupling_size_MHz": 1.86, "highest_NQR_line_MHz": 0.381}, "Sb": {"Vzz_1e21_V_per_m2": -32.5, "asymmetry": 0.25, "Vzz_axis": "at 33° to its shortest bond (to F)", "isotope": "121Sb", "quadrupole_coupling_size_MHz": 427, "highest_NQR_line_MHz": 126}, "F1": {"Vzz_1e21_V_per_m2": 12.1, "asymmetry": 0.0}, "F2": {"Vzz_1e21_V_per_m2": 12.1, "asymmetry": 0.24}, "F3": {"Vzz_1e21_V_per_m2": 7.68, "asymmetry": 0.4}}}, "ground_state": {"method": "r²SCAN+rVV10", "program": "dft", "energy_above_hull_meV_per_atom": 23, "magnetic_order": "none"}, "notes_on_the_results": {"notes": ["By Löwdin's projections, Sb's p orbital along the axis of Vzz holds 0.65 electrons, and the two across it 0.42 each on average. These counts move charge from anions to cations, so they compare only between sites with like neighbours, and to about 0.03 electron. In our tests such counts followed large changes of a gradient, but not always those of about 10%."]}, "run_times": {"this_property": ["r²SCAN+rVV10 single point with electric field gradients (11 atoms, 224 k-points): 7 s on 16 vCPUs (AMD EPYC).", "r²SCAN+rVV10 single point (11 atoms, 224 k-points): 8 s on 16 vCPUs (AMD EPYC).", "Together these used 4.0 vCPU-minutes."]}}